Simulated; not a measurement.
{"property": "adsorption energy", "adsorbate": "HfCl4", "adsorbate_name": "hafnium tetrachloride", "adsorbate_formula": "Cl4Hf", "surface": "bare Ag(111)", "series": ["Adsorption of the compounds MCl4 on bare Ag(111), changing the central atom M", "Adsorption of HfCl4 on the close-packed faces of bare metals, changing the metal"], "definition": "The energy of the slab with one adsorbate, less those of the relaxed clean slab and the free adsorbate, so that a negative one means binding. It has no zero-point, thermal or spin–orbit term.", "method": "Plane-wave PAW DFT, with a dipole correction and Gaussian smearing of 0.2 eV, extrapolated to none. r²SCAN+rVV10 relaxed the slabs at a cutoff of 570 eV with a shifted 2×2 mesh, and their energies are single points with a shifted 4×4 mesh. rev-vdW-DF2 and vdW-DF2 each relaxed the lowest structure and its references again, with no search of its own (so a looser form may be lower in it) and with the slab scaled to its own lattice, at 510 eV (570 for vdW-DF2). The free adsorbate is in a box, at Γ with 0.01 eV of smearing. The DFT code's cutoffs are the middle of a smooth edge, and its single points have its search for lower electronic states. The slab's runs have no spin.", "slab": "The slab was cut from the bulk crystal, with 4 atomic layers. The lowest 2 are held at the bulk's places. Its cell has 64 Ag, and one adsorbate on one side, which is 0.87 per nm².", "search": "The learned potential PET-MAD with D3 and another learned potential proposed poses from 208 starts and 48 further moves. DFT took a few steps in 10 trials, and went on to relax 4. The search was for the whole molecule, and didn't look for its reactions, whose products may lie much lower. Starts were put in contact, so a barrier may lie between the gas and a structure here.", "known_errors": "Against 16 measured energies of NH₃ and small organic molecules on Cu, Ag, Au and Pt, r²SCAN+rVV10 failed our check. It missed them by 0.22 eV on average (31% of their mean), always binding too strongly, and changes between like cases by 0.22 eV (42%). The other methods' errors in the energies were 11% in rev-vdW-DF2, 34% in vdW-DF2 and 55% in RPBE (4 cases). None of those adsorbates had Cl or Hf. Against the RPA on its own structures, on Cu, Ru, Mo and TiN, r²SCAN+rVV10 bound molecules more strongly by 0.42 eV on average (44%, in 38 cases), and atoms and radicals by 0.45 eV (12%, in 17). rev-vdW-DF2 did so by 21% and 13%. In 70 random cases, two searches that were at least as thorough as this one differed by over 0.05 eV in five (by up to 1.2 eV, or about 50%), and in a sixth only one of them found a minimum with the molecule whole. So a lower structure is missed in a few per cent or more. In 25 cases, 1.3 to 2 times the area moved the energy by 0.02 eV on average (1%), and 0.19 at most. On ten metallic faces two more held layers moved CO's and O's energies by 0.06 eV on average (2%), and by 0.13 at most.", "adsorption_energy_eV": {"r²SCAN+rVV10": -0.74, "rev-vdW-DF2": -0.36, "vdW-DF2": -0.38}, "agreement": "The 3 functionals agree on the sign. They span 0.38 eV, or 51% of r²SCAN+rVV10's value.", "log10_of_the_desorption_rate_per_s": {"about": "Only an estimate, which takes the binding energy for the barrier. Its prefactor of 1e16 per second is assumed, and could be off by two or three powers of ten. Each 0.1 eV of error in the energy is about another, and r²SCAN+rVV10 mostly binds too strongly, so the true rate is probably higher, and may lie outside the range. A reaction may come first.", "150 °C": {"r²SCAN+rVV10": 7, "range_over_the_functionals": [7, 12]}, "300 °C": {"r²SCAN+rVV10": 9, "range_over_the_functionals": [9, 13]}}, "in_r²SCAN+rVV10": {"geometry": {"about": "A bond here is a distance within 0.4 Å of the sum of two covalent radii, or 0.3 Å with H.", "binding": "Its Hf is bonded to 2 Ag of the surface; 2 of its Cl are each bonded to 1 Ag of the surface.", "bonds_to_the_surface": {"adsorbate Hf (which had bonds to 4 Cl) to surface Ag": {"ang": [2.76, 3.54], "bond_index_ICOBI": [0.45, null]}, "adsorbate Cl (which had bonds to 1 Hf) to surface Ag": {"ang": [2.74, 2.75], "bond_index_ICOBI": [0.08, 0.08]}}, "height_of_its_lowest_Cl_over_the_outermost_Ag_ang": 2.53, "its_most_changed_bonds_free_and_adsorbed_ang": {"Hf–Cl": [[2.3, 2.458], [2.3, 2.455], [2.3, 2.353], [2.3, 2.326]]}, "largest_move_in_the_slab_but_for_H_ang": {"Ag": 0.15}, "shortest_distance_to_its_periodic_images_ang": 7.48}, "parts_of_the_energy_eV": {"straining_the_slab": 0.05, "straining_the_adsorbate": 1.85, "joining_the_two_in_those_shapes": -2.64}, "rVV10's_term_within_the_whole_eV": -0.63, "bader_charges_e": {"net_on_the_adsorbate's_atoms": -0.25, "at_its_closest_bonds_before_and_after": {"adsorbate Cl (which had bonds to 1 Hf)": [-0.6, -0.64], "adsorbate Hf (which had bonds to 4 Cl)": [2.39, 2.27], "surface Ag": [-0.02, -0.35]}}, "dipole_of_the_free_adsorbate_debye": 0.01, "work_function_clean_and_covered_eV": [4.51, 5.1], "d_band_centre_of_the_clean_site_from_the_fermi_level_eV": {"Ag": -4.39}, "vibrations": {"about": "Harmonic and unscaled. The slab is fixed but for atoms bonded to the adsorbate (unless 6.5 or more times as heavy as their partner), so some modes are partly the slab's. The zero-point change is with all of it fixed. The adsorbed list has only modes with over 12% of their kinetic energy on the adsorbate, so it may lack the Ag–Hf stretching against the surface, in which mostly the slab's lighter atom moves. Modes against the surface are rough, and those under 100 cm⁻¹ aren't listed.", "free_per_cm": [398, 396, 396, 383, 103, 103, 103, 103, 103], "adsorbed_per_cm": [366, 342, 268, 263, 167, 161, 154, 139, 105, 100], "change_of_zero_point_energy_on_adsorption_eV": 0.0}, "other_relaxed_structures": [{"binding": "Its Hf is bonded to 3 Ag of the surface; 1 of its Cl is bonded to 1 Ag of the surface.", "closest_bonds": ["adsorbate Hf (which had bonds to 4 Cl) to surface Ag, 3.01 Å", "adsorbate Hf (which had bonds to 4 Cl) to surface Ag, 3.21 Å"], "energy_from_the_same_zero_eV": -0.72}, {"binding": "Its Hf is bonded to 3 Ag of the surface, in a hollow with an atom of the next layer beneath it.", "closest_bonds": ["adsorbate Hf (which had bonds to 4 Cl) to surface Ag, 3.44 Å", "adsorbate Hf (which had bonds to 4 Cl) to surface Ag, 3.45 Å"], "energy_from_the_same_zero_eV": -0.69}], "structure": {"about": "In Å, from the slab's nearest atom, with z along the outward normal.", "cell_ang": [[11.53, 0.0, 0.0], [-5.765, 9.985, 0.0], [0.0, 0.0, 28.0]], "adsorbate": ["Hf -1.04 -2.46 2.59", "Cl -2.86 -2.44 4.04", "Cl 1.25 -2.50 3.12", "Cl -1.12 -4.92 2.52", "Cl -1.04 -0.01 2.53"], "nearest_atoms_of_the_slab": ["Ag 0.00 0.00 0.00", "Ag -0.01 -5.01 0.00", "Ag -1.50 -2.50 -0.14", "Ag 1.41 -2.50 0.04", "Ag -2.92 -5.01 0.01", "Ag -2.93 -0.02 0.01", "Ag -1.46 2.51 -0.03", "Ag -1.47 -7.52 -0.02", "Ag -4.34 -2.51 0.03", "Ag 2.88 -0.01 0.00"]}}, "as_the_other_functionals_relaxed_it": {"rev-vdW-DF2": {"lattice_longer_by_percent": 0.8, "bond_from_its_Hf_to_Ag_ang": 2.87}, "vdW-DF2": {"lattice_longer_by_percent": 6.2, "binding": "No atom of it is within bonding distance of the surface, and it has no ordinary hydrogen bond.", "distance_from_its_Cl_to_Ag_ang": 3.6}}, "orbital_levels_from_the_vacuum_eV": {"about": "An empty level within 1.2 eV of the vacuum is left out.", "r²SCAN+rVV10": {"free_adsorbate": {"highest_filled": -8.66, "lowest_empty": -2.77}}}, "runs_below": "They are those on the slab with its adsorbate, and any that ran out of memory. The references' had like inputs, and are left out with their warnings. The first steps were stopped after six on purpose, which the DFT code can call a failure.", "run_times": ["relaxations with a learned potential, and not DFT (69 atoms): 18 s on one shared H100.", "search for poses with the learned potential PET-MAD-S 1.6.0 and D3 (69 atoms): 1,119 s on 16 vCPUs (AMD EPYC).", "r²SCAN+rVV10 first steps from several poses in the DFT code, 3 runs (69 atoms): 596 to 1,516 s each on 8 vCPUs (AMD EPYC).", "r²SCAN+rVV10 relaxation, 3 runs (69 atoms): 110 to 390 s each on 8 vCPUs (AMD EPYC).", "r²SCAN+rVV10 forces at displaced structures, for vibrations, in the DFT code (69 atoms): 4,737 s on 8 vCPUs (AMD EPYC).", "r²SCAN+rVV10 single point, 3 runs (69 atoms): 333 to 858 s each on 16 vCPUs (AMD EPYC).", "rev-vdW-DF2 relaxation (69 atoms): 318 s on 8 vCPUs (AMD EPYC).", "rev-vdW-DF2 single point (69 atoms): 100 s on 16 vCPUs (AMD EPYC).", "vdW-DF2 relaxation (69 atoms): 1,252 s on 8 vCPUs (AMD EPYC).", "vdW-DF2 single point (69 atoms): 126 s on 16 vCPUs (AMD EPYC)."]}